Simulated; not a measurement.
{"formula": "Cu2Cd3P10", "space_group": "R3m", "property": "effective masses", "method": {"name": "r²SCAN without spin–orbit coupling or phonons, as the bare bands' conductivity masses, averaged over each edge's carriers at 300 K", "program": "The DFT code and BoltzTraP2 26.3.1", "known_error": "In our tests against HSE06 with spin–orbit coupling, r²SCAN's mean masses were 8% off for the electrons of 12 semiconductors and 13% off for the holes of nine, which were mostly too light."}, "notes": ["A carrier's mass is the harmonic mean over directions.", "The distance to the next band is the least at one k-point, among the states within 0.1 eV of the edge.", "Coordinates of k are in the reciprocal axes of the conventional cell.", "The remaining notes are on the crystal's structure and ground state.", "The gap in r²SCAN is typically 20 to 30% too narrow, by our tests."], "values": {"electron_mass_mₑ": 0.29, "electron_masses_by_direction_mₑ": {"in the ab plane": 0.31, "along c": 0.25}, "electron_density_of_states_mass_mₑ": 0.57, "effective_density_of_conduction_states_at_300_K_per_cm3": 1.1e+19, "conduction_bottom_at": "zone-boundary point k = (0, 0.5, 1)", "distance_to_the_next_conduction_band_eV": 0.8, "hole_mass_mₑ": 0.52, "hole_masses_by_direction_mₑ": {"in the ab plane": 0.73, "along c": 0.33}, "hole_density_of_states_mass_mₑ": 2.0, "effective_density_of_valence_states_at_300_K_per_cm3": 7.2e+19, "valence_top_at": "near k = (0.22, 0.22, 1.5)", "distance_to_the_next_valence_band_eV": 0.0}, "structure": {"cell": {"a": 7.436, "c": 18.166}, "sites": [["Cu", "3a", 0, 0, 0], ["Cu", "3a", 0, 0, 0.3834], ["Cd", "9b", 0.1265, 0.8735, 0.8541], ["P", "3a", 0, 0, 0.5119], ["P", "9b", 0.1663, 0.8337, 0.7111], ["P", "9b", 0.1713, 0.8287, 0.342], ["P", "9b", 0.1744, 0.8256, 0.2215]], "relaxed_in": "r²SCAN", "starting_structure": "a calculated one from the Materials Project"}, "ground_state": {"method": "r²SCAN", "program": "dft", "energy_above_hull_meV_per_atom": 1, "magnetic_order": "none"}, "run_times": {"this_property": ["r²SCAN single point with band energies, 2 runs (15 atoms, 3×3×3 k-mesh): 6 s (bands at 1 k-point) and 14 s (bands at 32 k-points) on 4 vCPUs (AMD EPYC).", "r²SCAN single point with band energies, 5 runs (15 atoms, 3×3×3 k-mesh): from 16 s (bands at 189 k-points) to 46 s (bands at 320 k-points) on 16 vCPUs (AMD EPYC), summing to 2.0 min.", "BoltzTraP2, band interpolation and Boltzmann transport (15 atoms, 11 bands, 710 irreducible k-points): 19 s on 4 vCPUs (Intel Xeon).", "Together these used 35 vCPU-minutes."]}}